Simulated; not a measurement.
{"material": "HfO2 with Ti on 6.25% of the cation sites, as a (111) film at +2% biaxial strain", "series": ["Fluorite oxides with 2 Ti on cation sites, in a cell of 32 formula units, as a (111) film at +2% strain: the host changes", "HfO2 with 2 X on cation sites, in a cell of 32 formula units, as a (111) film at +2% strain: the element X changes", "HfO2 with 2 Ti on cation sites, in a cell of 32 formula units, as a (111) film: the strain changes", "HfO2 with n Ti on cation sites, in a cell of 32 formula units, as a (111) film at +2% strain: the number n changes"], "method": "Plane-wave PAW DFT in our DFT code, with static nuclei, in a neutral periodic cell of 32 formula units, Hf30Ti2O64. Structures were searched with the learned potential PET-MAD, which also proposed the steps, and relaxed on r²SCAN+rVV10's forces at the k-point (¼, ¼, ¼). Values in r²SCAN, PBEsol and LDA are each relaxed again in that functional, on its own lattice, and HSE06's are single points on the r²SCAN+rVV10 structures. Energies, gaps and charges are taken on four k-points that include Γ, after a search for lower electronic states, which also tries spin in the main method, and in the others if the gap is narrow. A gap is between the last filled and the first empty level there, a defect's included. The smooth cutoff is centred at 570 eV, or 510 eV in HSE06. The film is a bulk cell with no surfaces, whose plane is held at this strain from the same composition's stress-free polar phase (positive is tensile). It can stretch and shear out of that plane. The polar phase's long axis is a, its polar and spacer layers alternate along b, and its polar axis is c. Space groups are those of the pure oxides. The starting state was tested for a plateau by relaxing its atoms further, towards 0.001 eV/Å, and then its cell if they moved, and any fall of over 0.5 meV per formula unit was kept. The reversed states and any minimum on a route weren't tested so. The cations are in one fixed quasi-random arrangement. Coordinations are Hoppe's effective ones, with their weighted bond lengths. The dopants' and vacancies' sites aren't searched again in the reversed state, so it can differ in energy. Uniform reversal is a climbing elastic band on which the rows of anions along c are held in step, as is the ions' net shift along a and b. The atoms are otherwise free. A barrier is its top over the starting state. That top wasn't tested for a second unstable direction, so a lower way may lie beside it. The polarisation is half the charge that a reversal moves along c, by Berry phases. Those phases, and the images' and the reversed state's energies, are at (¼, ¼, ¼). The steepest slope is the field along c at which the band's own path would run downhill throughout. Nothing is relaxed in a field, so it only estimates the intrinsic coercive field. Real films switch by nuclei and moving walls, at lower fields. The free path holds no atoms, and its barrier depends on the cell's size. It was searched with PET-MAD, on which its way between the saddles rests. The other methods have only the saddle that is highest in the main one.", "known_errors": ["The checks against measurements give mean differences, for r²SCAN+rVV10 unless another method is named. Our marks were set beforehand. A value's is in brackets, and changes between compositions or stresses have to be within 50% of their size, with 80% going the right way.", "The polarisation by the tetragonal route, against spontaneous ones inferred from Y-doped HfO2 films: 12% off on 3 values (mark 20%). This met our marks.", "That polarisation, against √3 times the remanent one of (111) HfO2 films with Ce, Y or Zr: 2.1 times as large on 5 values (mark 20%); the changes are 46% off; 2 of 2 go the right way. This missed our marks. A remanent value counts only the part of a film that is polar and switches.", "The steepest slope of a uniform reversal's energy against its polarisation, on the route where it's least, against the coercive fields along c of (111) HfO2 films with Ce, Y or Zr: 7.7 times as large on 5 values (mark 50%). This missed our marks. Films switch by nuclei and moving walls.", "Barriers have no measured values. Other dopants weren't checked, nor the effects of vacancies or strain.", "VASP's r²SCAN+rVV10 differs by 4% on 22 barriers (of 74 meV per formula unit on average).", "In undoped crystals, on 24 barriers (of 106 meV per formula unit on average), the differences from the RPA are 5% for r²SCAN+rVV10, 7% for r²SCAN, 5% for PBEsol, 9% for LDA and 12% for HSE06.", "The free path is searched twice, the second time harder, and the lower sound one is kept. ", "Our DFT code warns that the Berry phases' mesh is coarse, but 2×2×4 k-points changed 15 polarisations by 0.3% at most.", "Another quasi-random arrangement of the dopants changed 48 uniform barriers by 11% on average, and 37 meV per formula unit at most."], "starting_state": {"r²SCAN+rVV10": {"a_b_c_A": [5.285, 5.036, 5.058], "angles_deg": [91.5, 91.3, 91.2], "volume_per_cation_site_A3": 33.63, "by_element": {"Ti": {"coordination": 5.5, "bond_A": 1.99, "bader_charge_e": 2.36}, "Hf": {"coordination": 6.6, "bond_A": 2.135, "bader_charge_e": 2.73}, "O": {"coordination": 3.3, "bond_A": 2.124, "bader_charge_e": -1.35}}, "mean_anion_shifts_from_fluorite_A": {"tetragonal_along_a": 0.375, "polar_along_c": 0.249, "antipolar_along_c": 0.267}, "mean_stress_in_the_plane_GPa": 5.9}, "gap_eV": {"r²SCAN+rVV10": 3.37, "HSE06": 4.66}}, "uniform_reversal": {"by the tetragonal structure": {"motion": "The threefold oxygens go back through their fluorite sites, and the same layers end polar.", "barrier_meV_per_formula_unit": {"r²SCAN+rVV10": 64.2, "r²SCAN": 59.4, "PBEsol": 59.9, "LDA": 65.1, "HSE06": 62.1}, "polarisation_uC_per_cm2": {"r²SCAN+rVV10": 47.0, "r²SCAN": 43.5, "PBEsol": 47.6, "LDA": 51.6}, "steepest_slope_as_a_field_there_and_back_MV_per_cm": {"r²SCAN+rVV10": [10.8, 17.0], "r²SCAN": [10.3, 15.5], "PBEsol": [10.9, 17.2], "LDA": [17.9]}, "reversed_state's_energy_meV_per_formula_unit": {"r²SCAN+rVV10": 6.4, "r²SCAN": 7.6, "PBEsol": 5.7, "LDA": 5.1}, "r²SCAN+rVV10": {"tetragonal_minimum": "a distorted one, in which only 27% of the Hf and Zr that could have eight bonds keep them", "polarisation_normal_to_the_film_uC_per_cm2": 26.8, "anions'_mean_travel_against_the_cations_A": 0.511, "effective_charge_of_an_anion_over_that_travel_e": -1.93, "images": {"charge_switched_uC_per_cm2": [0.0, 6.8, 13.8, 21.5, 30.7, 37.8, 45.7, 52.6, 60.4, 67.3, 78.2, 86.7, 94.0], "energy_meV_per_formula_unit": [0.0, 7.1, 22.5, 36.5, 41.5, 39.0, 35.3, 44.7, 59.0, 64.2, 48.9, 19.6, 6.4], "largest_force_left_eV_per_A": 0.04}}, "top": {"r²SCAN+rVV10": {"a_b_c_A": [5.238, 5.06, 5.066], "angles_deg": [91.2, 91.7, 91.4], "volume_per_cation_site_A3": 33.53, "by_element": {"Ti": {"coordination": 4.3, "bond_A": 1.908, "bader_charge_e": 2.34}, "Hf": {"coordination": 6.2, "bond_A": 2.116, "bader_charge_e": 2.73}, "O": {"coordination": 3.0, "bond_A": 2.101, "bader_charge_e": -1.35}}, "mean_anion_shifts_from_fluorite_A": {"tetragonal_along_a": 0.337, "polar_along_c": -0.112, "antipolar_along_c": -0.084}, "mean_stress_in_the_plane_GPa": 2.6}, "gap_eV": {"r²SCAN+rVV10": 3.62, "HSE06": 4.91}}}, "with the layers changing roles": {"motion": "The spacer layers turn polar as the polar ones turn into spacers. Halfway is the Pbcn structure, or the tetragonal one where the antipolar shift vanishes.", "barrier_meV_per_formula_unit": {"r²SCAN+rVV10": 44.3, "r²SCAN": 21.6, "PBEsol": 44.1, "HSE06": 15.3}, "HSE06_along_the_band": {"about": "The r²SCAN+rVV10 top is image 4, where the start is 0. HSE06 was run on each inner image whose r²SCAN+rVV10 energy over the start is positive and exceeds 80% of HSE06's at that top, and its highest counts as its top. Its own path wasn't relaxed.", "energy_by_image_meV_per_formula_unit": {"2": 10.0, "3": 15.2, "4": 11.3, "5": 0.8, "6": -7.3, "7": 1.1, "8": 11.3, "9": 15.3, "10": 10.3}}, "polarisation_uC_per_cm2": {"r²SCAN+rVV10": 45.7, "r²SCAN": 41.8, "PBEsol": 46.3, "LDA": 50.7}, "steepest_slope_as_a_field_there_and_back_MV_per_cm": {"r²SCAN+rVV10": [10.5, 10.5], "r²SCAN": [6.8, 6.8], "PBEsol": [10.7, 10.8], "LDA": [14.9, 14.9]}, "reversed_state's_energy_meV_per_formula_unit": {"r²SCAN+rVV10": 0.0, "r²SCAN": 0.0, "PBEsol": 0.0, "LDA": 0.0}, "antipolar_shift_near_halfway_A": {"r²SCAN+rVV10": 0.35, "r²SCAN": 0.36, "PBEsol": 0.35, "LDA": 0.33}, "r²SCAN+rVV10": {"polarisation_normal_to_the_film_uC_per_cm2": 26.1, "anions'_mean_travel_against_the_cations_A": 0.499, "effective_charge_of_an_anion_over_that_travel_e": -1.92, "images": {"charge_switched_uC_per_cm2": [0.0, 7.1, 14.8, 23.2, 31.1, 38.6, 46.0, 53.0, 60.3, 67.9, 76.2, 84.2, 91.4], "energy_meV_per_formula_unit": [0.0, 7.8, 24.6, 39.1, 44.3, 41.1, 37.8, 41.2, 44.3, 39.5, 25.2, 8.1, 0.0], "largest_force_left_eV_per_A": 0.03}}, "top": {"r²SCAN+rVV10": {"a_b_c_A": [5.469, 4.987, 5.126], "angles_deg": [91.3, 88.5, 89.6], "volume_per_cation_site_A3": 34.92, "by_element": {"Ti": {"coordination": 5.5, "bond_A": 1.963, "bader_charge_e": 2.38}, "Hf": {"coordination": 5.8, "bond_A": 2.09, "bader_charge_e": 2.74}, "O": {"coordination": 2.9, "bond_A": 2.08, "bader_charge_e": -1.36}}, "mean_anion_shifts_from_fluorite_A": {"tetragonal_along_a": 0.48, "polar_along_c": 0.087, "antipolar_along_c": 0.31}, "mean_stress_in_the_plane_GPa": 1.7}, "gap_eV": {"r²SCAN+rVV10": 3.79, "HSE06": 5.1}}}, "across the cation planes": {"motion": "The threefold oxygens go on through a plane of cations, by the Pbcm structure. That moves charge the opposite way to the other two routes.", "barrier_meV_per_formula_unit": {"r²SCAN+rVV10": 175.2, "r²SCAN": 190.6, "PBEsol": 173.6, "LDA": 171.1, "HSE06": 205.0}, "polarisation_uC_per_cm2": {"r²SCAN+rVV10": 73.8, "r²SCAN": 76.4, "PBEsol": 73.2, "LDA": 71.4}, "steepest_slope_as_a_field_there_and_back_MV_per_cm": {"r²SCAN+rVV10": [16.6, 17.4], "r²SCAN": [17.2, 18.0], "PBEsol": [16.9, 17.8], "LDA": [17.5, 18.9]}, "reversed_state's_energy_meV_per_formula_unit": {"r²SCAN+rVV10": 4.1, "r²SCAN": 5.3, "PBEsol": 3.7, "LDA": 3.1}, "r²SCAN+rVV10": {"polarisation_normal_to_the_film_uC_per_cm2": 42.2, "anions'_mean_travel_against_the_cations_A": 0.757, "effective_charge_of_an_anion_over_that_travel_e": -2.05, "images": {"charge_switched_uC_per_cm2": [0.0, 8.9, 20.0, 34.9, 53.7, 75.2, 95.0, 112.5, 127.2, 138.7, 147.7], "energy_meV_per_formula_unit": [0.0, 10.4, 42.0, 93.1, 149.4, 174.7, 153.4, 102.7, 49.6, 14.9, 4.1], "largest_force_left_eV_per_A": 0.03}}, "top": {"r²SCAN+rVV10": {"a_b_c_A": [5.301, 4.983, 5.007], "angles_deg": [92.8, 91.6, 91.6], "volume_per_cation_site_A3": 33.0, "by_element": {"Ti": {"coordination": 5.3, "bond_A": 1.982, "bader_charge_e": 2.33}, "Hf": {"coordination": 6.1, "bond_A": 2.126, "bader_charge_e": 2.72}, "O": {"coordination": 3.0, "bond_A": 2.102, "bader_charge_e": -1.35}}, "mean_anion_shifts_from_fluorite_A": {"tetragonal_along_a": 0.354, "polar_along_c": 0.628, "antipolar_along_c": 0.628}, "mean_stress_in_the_plane_GPa": 8.2}, "gap_eV": {"r²SCAN+rVV10": 3.39, "HSE06": 4.59}}}}, "easiest_uniform_route": {"r²SCAN+rVV10": "with the layers changing roles", "r²SCAN": "with the layers changing roles", "PBEsol": "with the layers changing roles", "LDA": "by the tetragonal structure", "HSE06": "with the layers changing roles"}, "lowest_free_path_found": {"search": "PET-MAD relaxed 14 paths, towards 3 reversed states. The one that was kept, by its r²SCAN+rVV10 top, began as the route across the cation planes, taken by single rows of oxygen. It has 8 high summits in PET-MAD, of which r²SCAN+rVV10 refined 1.", "barrier_meV_per_formula_unit": {"r²SCAN+rVV10": 38.8, "PBEsol": 35.0, "LDA": 33.4}, "r²SCAN+rVV10": {"barrier_eV_per_cell": 1.24, "barrier_over_the_lowest_uniform_one": 0.88, "rows_of_oxygen_at_the_top": {"under a fifth of the way": 0, "on their way": 4, "over four fifths of the way": 4}}, "top": {"r²SCAN+rVV10": {"a_b_c_A": [5.293, 4.996, 5.043], "angles_deg": [92.2, 91.3, 91.5], "volume_per_cation_site_A3": 33.29, "by_element": {"Ti": {"coordination": 5.9, "bond_A": 2.026, "bader_charge_e": 2.35}, "Hf": {"coordination": 6.7, "bond_A": 2.134, "bader_charge_e": 2.73}, "O": {"coordination": 3.3, "bond_A": 2.123, "bader_charge_e": -1.35}}, "mean_anion_shifts_from_fluorite_A": {"tetragonal_along_a": 0.291, "polar_along_c": 0.856, "antipolar_along_c": 0.85}, "mean_stress_in_the_plane_GPa": 4.9}, "gap_eV": {"r²SCAN+rVV10": 3.31, "HSE06": 4.58}}}, "changes": {"from": "HfO2 with Ti on 6.25% of the cation sites, as a (111) film at 0% biaxial strain", "the barrier to uniform reversal by the tetragonal structure, in meV per formula unit": {"r²SCAN+rVV10": -14.9, "r²SCAN": -16.7, "PBEsol": -14.8, "LDA": -14.6, "HSE06": -6.3, "methods_agree_on_the_sign": "yes"}, "the barrier to uniform reversal with the layers changing roles, in meV per formula unit": {"r²SCAN+rVV10": -30.6, "r²SCAN": -27.4, "PBEsol": -25.5, "HSE06": -23.8, "methods_agree_on_the_sign": "yes"}, "the barrier to uniform reversal across the cation planes, in meV per formula unit": {"r²SCAN+rVV10": 19.7, "r²SCAN": 21.9, "PBEsol": 17.5, "LDA": 17.8, "HSE06": 23.4, "methods_agree_on_the_sign": "yes"}, "the barrier on the lowest free path found, in meV per formula unit": {"HSE06": -0.3, "methods_agree_on_the_sign": "too close to tell"}, "the polarisation that reverses by the tetragonal structure, in μC/cm²": {"r²SCAN+rVV10": -7.1, "r²SCAN": -7.9, "PBEsol": -7.0, "LDA": -6.0, "methods_agree_on_the_sign": "yes"}, "the polarisation that reverses across the cation planes, in μC/cm²": {"r²SCAN+rVV10": 4.9, "r²SCAN": 5.7, "PBEsol": 4.9, "LDA": 3.9, "methods_agree_on_the_sign": "yes"}}, "r²SCAN+rVV10_structure_at_the_top_with_the_layers_changing_roles": {"cell_A": [[10.935, -0.228, -0.015], [0.282, 9.969, -0.015], [0.282, -0.228, 10.246]], "fractional_positions": {"Ti": "0.0299 0.9946 0.0104; 0.2187 0.5043 0.2680", "Hf": "0.0250 0.0019 0.5114; 0.9837 0.2368 0.2495; 0.9761 0.2423 0.7586; 0.0309 0.4995 0.0150; 0.0188 0.4973 0.5109; 0.9802 0.7470 0.2595; 0.9787 0.7452 0.7581; 0.2265 0.0087 0.2542; 0.2229 0.0071 0.7631; 0.2722 0.2618 0.0218; 0.2692 0.2478 0.5115; 0.2242 0.5098 0.7541; 0.2736 0.7474 0.0142; 0.2681 0.7487 0.5092; 0.5229 0.9975 0.0149; 0.5203 0.0007 0.5109; 0.4790 0.2478 0.2604; 0.4713 0.2455 0.7598; 0.5318 0.5018 0.0097; 0.5246 0.4957 0.5158; 0.4773 0.7420 0.2579; 0.4741 0.7434 0.7548; 0.7250 0.0056 0.2592; 0.7204 0.0088 0.7587; 0.7744 0.2526 0.0138; 0.7755 0.2456 0.5107; 0.7279 0.5040 0.2618; 0.7296 0.5112 0.7558; 0.7756 0.7538 0.0167; 0.7723 0.7529 0.5152", "O": "0.1543 0.1325 0.1161; 0.0933 0.1277 0.3685; 0.1510 0.1329 0.6217; 0.0710 0.1079 0.8668; 0.0850 0.3896 0.1733; 0.1826 0.4004 0.4228; 0.0758 0.3937 0.6723; 0.1816 0.3963 0.9182; 0.1679 0.6201 0.1233; 0.0840 0.6175 0.3637; 0.1479 0.6336 0.6171; 0.0886 0.6282 0.8702; 0.0782 0.8937 0.1677; 0.1780 0.8937 0.4167; 0.0764 0.8937 0.6710; 0.1815 0.8990 0.9288; 0.4057 0.1291 0.1149; 0.3402 0.1241 0.3646; 0.4002 0.1192 0.6171; 0.3240 0.1404 0.8649; 0.3270 0.3730 0.1861; 0.4301 0.3499 0.4291; 0.3265 0.3585 0.6721; 0.4304 0.3571 0.9291; 0.4189 0.6334 0.1033; 0.3267 0.6245 0.3518; 0.3992 0.6184 0.6111; 0.3359 0.6291 0.8608; 0.3321 0.8616 0.1726; 0.4270 0.8491 0.4269; 0.3229 0.8559 0.6733; 0.4277 0.8578 0.9197; 0.6592 0.1268 0.1149; 0.5876 0.1236 0.3651; 0.6525 0.1304 0.6146; 0.5750 0.1173 0.8637; 0.5828 0.3890 0.1701; 0.6810 0.3922 0.4241; 0.5768 0.3940 0.6783; 0.6865 0.3985 0.9205; 0.6652 0.6259 0.1166; 0.5815 0.6154 0.3633; 0.6527 0.6305 0.6148; 0.5873 0.6254 0.8624; 0.5794 0.8890 0.1737; 0.6782 0.8950 0.4235; 0.5746 0.8924 0.6707; 0.6822 0.8983 0.9260; 0.9145 0.1136 0.1032; 0.8434 0.1215 0.3609; 0.9030 0.1189 0.6150; 0.8249 0.1403 0.8559; 0.8346 0.3551 0.1771; 0.9324 0.3486 0.4206; 0.8299 0.3585 0.6704; 0.9336 0.3549 0.9269; 0.9140 0.6255 0.1140; 0.8370 0.6271 0.3661; 0.9009 0.6196 0.6189; 0.8382 0.6349 0.8645; 0.8289 0.8551 0.1818; 0.9299 0.8527 0.4290; 0.8267 0.8575 0.6793; 0.9363 0.8646 0.9305"}}, "run_times": ["tighter r²SCAN+rVV10 relaxations of the phases in our DFT code, 7 runs (96 atoms): 70 to 185 s each on 8 vCPUs (AMD EPYC, Intel Xeon).", "one route's r²SCAN+rVV10 relaxations and elastic bands in our DFT code, with starts and steps from PET-MAD, 4 runs (96 atoms): 794 to 4,312 s each on 8 vCPUs (AMD EPYC, Intel Xeon).", "a search for paths with PET-MAD, and its r²SCAN+rVV10 saddles in our DFT code, 2 runs (96 atoms): 728 to 1,682 s each on 16 vCPUs (AMD EPYC, Intel Xeon).", "r²SCAN+rVV10 single points in our DFT code, with a search for lower electronic states and Bader charges (96 atoms): 2,083 s on 8 vCPUs (AMD EPYC 9755).", "the phases, bands and saddle relaxed again in r²SCAN, in our DFT code, with steps from PET-MAD (96 atoms): 2,384 s on 8 vCPUs (AMD EPYC).", "tighter r²SCAN relaxations of the phases in our DFT code (96 atoms): 357 s on 8 vCPUs (Intel Xeon).", "r²SCAN single points in our DFT code, with a search for lower electronic states (96 atoms): 995 s on 8 vCPUs (AMD EPYC).", "the phases, bands and saddle relaxed again in PBEsol, in our DFT code, with steps from PET-MAD (96 atoms): 1,557 s on 8 vCPUs (AMD EPYC).", "tighter PBEsol relaxations of the phases in our DFT code (96 atoms): 478 s on 8 vCPUs (Intel Xeon).", "PBEsol single points in our DFT code, with a search for lower electronic states (96 atoms): 341 s on 8 vCPUs (Intel Xeon).", "the phases, bands and saddle relaxed again in LDA, in our DFT code, with steps from PET-MAD (96 atoms): 1,881 s on 8 vCPUs (Intel Xeon).", "tighter LDA relaxations of the phases in our DFT code (96 atoms): 281 s on 8 vCPUs (AMD EPYC).", "LDA single points in our DFT code, with a search for lower electronic states (96 atoms): 405 s on 8 vCPUs (Intel Xeon).", "HSE06 single points in our DFT code, with a search for lower electronic states, 2 runs (96 atoms): 86 to 97 s each on one H100.", "r²SCAN+rVV10 single points in our DFT code, with a search for lower electronic states and Berry phases (96 atoms): 3,557 s on 8 vCPUs (Intel Xeon).", "r²SCAN single points in our DFT code, with a search for lower electronic states and Berry phases (96 atoms): 2,464 s on 8 vCPUs (AMD EPYC).", "PBEsol single points in our DFT code, with a search for lower electronic states and Berry phases (96 atoms): 703 s on 8 vCPUs (AMD EPYC).", "LDA single points in our DFT code, with a search for lower electronic states and Berry phases (96 atoms): 932 s on 8 vCPUs (Intel Xeon)."]}